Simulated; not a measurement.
{"formula": "CeFe2TiO6", "space_group": "P2_1/c", "property": "magnetic ground state among collinear orders", "method": {"name": "r²SCAN+U (U = 1 eV on Ce, 2.5 eV on Fe and 1.4 eV on Ti)", "program": "dft", "known_error": "On oxides and halides with a U in our tests, it told rightly whether a magnet has a net moment or is an antiferromagnet in 158 of 184, missed measured ordered moments by 0.3 μB on average, and gave an order to 10 of 11 that really have none."}, "notes": ["The moments are spins alone, and a site's is that within a sphere whose radius is about 0.4 of its atom's shortest bond.", "In our tests on oxides, the gap in r²SCAN with a U missed measured ones by 0.5 eV on average, and was about as often too wide as too narrow."], "caution": "Some of these results are doubtful; see the notes after them.", "values": {"magnetic_order": "antiferromagnetic", "kind_of_order_is_decided_in_this_method": true, "net_moment_μB_per_formula_unit": 0.0, "site_moments_μB": {"Fe": [3.38, -3.38]}, "list_of_orders": [{"order": "the ground state's order (spins opposed in all of the Fe–Fe pairs at 3.66 Å, all at 3.76 Å, all at 3.94 Å and all at 4.25 Å)", "energy_meV_per_magnetic_atom": -22}, {"order": "spins opposed in none of the Fe–Fe pairs at 3.66 Å, all at 3.76 Å, all at 3.94 Å and none at 4.25 Å", "energy_meV_per_magnetic_atom": -16.4}, {"order": "spins opposed in all of the Fe–Fe pairs at 3.66 Å, all at 3.76 Å, none at 3.94 Å and none at 4.25 Å", "energy_meV_per_magnetic_atom": -15.8}, {"order": "spins opposed in all of the Fe–Fe pairs at 3.66 Å, half at 3.76 Å, half at 3.94 Å and all at 4.25 Å", "energy_meV_per_magnetic_atom": -15.3}, {"order": "parallel spins", "energy_meV_per_magnetic_atom": 0}]}, "structure": {"cell": {"a": 5.359, "b": 5.487, "c": 9.536, "beta": 124.25}, "sites": [["Ce", "2a", 0, 0, 0], ["Fe", "4e", 0.2446, 0.0285, 0.7319], ["Ti", "2d", 0.5, 0, 0.5], ["O", "4e", 0.1361, 0.1528, 0.4557], ["O", "4e", 0.2565, 0.6989, 0.4019], ["O", "4e", 0.3976, 0.117, 0.2732]], "relaxed_in": "r²SCAN+U (U = 1 eV on Ce, 2.5 eV on Fe and 1.4 eV on Ti)", "starting_structure": "a calculated one from the Alexandria database"}, "ground_state": {"method": "r²SCAN+U", "program": "dft", "energy_above_hull_meV_per_atom": 136}, "notes_on_the_results": {"notes": ["By their coarse meshes of k-points, the list's energies can be several meV off.", "The lowest calculated mixture of competing phases rests on the fitted energy of Fe, with which that metal's compounds are usually off by 0.1 eV for each of its atoms, and seldom by over 0.3. Alloys and other metal-rich compounds of Fe are left out in r²SCAN+U, and one of them might lower the mixture.", "Spins are opposed in all of the Fe–Fe pairs at 3.67 Å and in all at 3.75 Å. The spins form alternating (100) layers, 2.3 Å apart.", "This is the lowest state found from 15 collinear starts. The list's distances and energies, per Fe, are from rougher runs with fewer k-points, on the structure relaxed from parallel spins. With the two compared states relaxed and with the full k-points, this state lies 23 meV per Fe below parallel spins. The list leaves out further states, from −14.2 up.", "The electrons with a U may settle in several states, and this is the lowest that a search found in this cell."]}}